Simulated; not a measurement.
{"formula": "Sb(SeH)Se", "space_group": "Pnma", "property": "orbital make-up of the electronic states", "method": {"name": "r²SCAN+rVV10, with Löwdin's projections of the states", "program": "our DFT code", "known_error": "In our tests on 61 crystals, our DFT code and VASP agreed within 0.05 eV on a centre and 1 point on a share nine times in ten, but another choice of orbitals often changes a share by 10 to 60% of itself, and typically moves a centre by 0.1 eV, or by 0.3 for an early metal's d and 0.7 for a metal's p."}, "notes": ["Our DFT code projects the states on free atoms' orbitals, made orthogonal by Löwdin's method, and our own script averages over energy, so counts and shares are approximate.", "A shell's centre is the mean energy of the middle 80% of its filled states, over all its element's atoms, and its marks are the means around their 10% and 90% points. Its count includes its share of the bonds, so a formally empty shell has one too.", "Energies are from the valence-band top, and states are counted down to −12 eV, or −17 for Sb 5s, Sb 5p and Se 4p. A shell may have gaps between its marks, so its centre is a mean and needn't be a level. Weight in a distant band can pull a mark far out, and the centre too.", "The shares of the highest filled and the lowest empty state are means over any states that are degenerate with them. Those within 0.3 eV can differ, since a flatter band nearby can outweigh that state.", "The rest of the states lies in shells that aren't named, such as most elements' outer s, or in no orbital, as between the atoms.", "These states are calculated without spin–orbit coupling, which would split Sb 5p and Se 4p.", "The remaining notes are on the crystal's structure and ground state.", "The gap in r²SCAN+rVV10 is typically 20 to 30% too narrow, by our tests."], "caution": "The crystal's structure or ground state is in some doubt; see the notes after the results.", "values": {"filled_shells": {"Sb 5s": {"electrons_per_atom": 1.9, "centre_eV": -8.08, "lower_mark_eV": -12.1, "upper_mark_eV": -1.2}, "Sb 5p": {"electrons_per_atom": 2.5, "centre_eV": null, "lower_mark_eV": null, "upper_mark_eV": -1.5}, "H 1s": {"electrons_per_atom": 0.6, "centre_eV": -5.02, "lower_mark_eV": -5.8, "upper_mark_eV": -3.2}, "Se 4p": {"electrons_per_atom": 4.4, "centre_eV": -2.57, "lower_mark_eV": -5.9, "upper_mark_eV": -0.6}}, "shares_within_0.3_eV_of_the_valence_band_top_percent": {"Se 4p": 79, "Sb 5s": 13, "Sb 5p": 6, "the rest": 2}, "shares_within_0.3_eV_of_the_conduction_band_bottom_percent": {"Sb 5p": 59, "Se 4p": 22, "Sb 5s": 3, "H 1s": 2, "the rest": 13}, "shares_of_the_highest_filled_state_percent": {"Se 4p": 69, "Sb 5p": 16, "Sb 5s": 13, "the rest": 1}, "shares_of_the_lowest_empty_state_percent": {"Sb 5p": 65, "Se 4p": 15, "Sb 5s": 3, "H 1s": 2, "the rest": 16}}, "structure": {"cell": {"a": 8.903, "b": 4.062, "c": 10.139}, "sites": [["Sb", "4c", 0.0975, 0.25, 0.1489], ["H", "4c", 0.4077, 0.25, 0.909], ["Se", "4c", 0.0339, 0.25, 0.6854], ["Se", "4c", 0.3325, 0.25, 0.4565]], "relaxed_in": "r²SCAN+rVV10", "starting_structure": "a calculated one from the Open Quantum Materials Database"}, "ground_state": {"method": "r²SCAN+rVV10", "program": "our DFT code", "energy_above_hull_meV_per_atom": 0, "magnetic_order": "none"}, "notes_on_the_results": {"notes": ["Part of Sb 5p lies far down, among the s bands, which pull its lower mark down to −10.4 eV, and can pull its centre too, which comes out at −3.66 eV, so neither is given as a value.", "The remaining notes are on the crystal's structure and ground state.", "The crystal's relaxation moved far from the starting structure."]}, "run_times": {"this_property": ["Our DFT code, r²SCAN+rVV10 single point with density of states (16 atoms, 54 k-points, 588-point k-mesh for the density of states): 51 s on 16 vCPUs (Intel Xeon)."]}}